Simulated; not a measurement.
{"material": "TaV₂ on AlP(001)", "family": "metallic compounds on III–V and II–VI semiconductors", "design": {"semiconductor": "AlP", "face": "(001)", "contact": "TaV2"}, "name": "TaV₂ on AlP(001)", "semiconductor": "AlP", "semiconductor_face": "(001)", "contact": "TaV2", "contact_structure": "relaxed from COD 1527465", "contact_space_group": "Fd-3m", "spin": "none, so any magnetic order is left out", "terminating_element": null, "segregated_element": null, "method": "Periodic cells of alternating semiconductor and contact, each with two interfaces and its own orientation of the contact, which takes the strain. The learned potential PET-MAD chose each cell's endings and arrangement. Our DFT code then relaxed all but the semiconductor's middle in r²SCAN (PAW, 480 eV). A barrier joins r²SCAN's Fermi level to the bulk's HSE06 band edges through the electrostatic potential in that middle, with spin–orbit coupling in the valence edge. It and the interface energy are means of the cell's two interfaces. The interface energy is against the bulk semiconductor and the strained contact, whose strain energy is the learned potential's, at the chemical potentials given, which are in the middle of any range that is left free, and against the pure element for any added atoms. That with no reservoir has each cell at the potentials that favour it least, of those that the two crystals allow. A relaxation has settled once its forces are under 0.12 eV/Å and the next step promises under 0.03 eV, or once they are under 0.35 eV/Å and two steps have gained under 0.03 eV.", "check_against_measurements": {"summary": "This method failed its comparison with measurements on such contacts. Against 47 published barriers of cleanly laid contacts on III–V crystals, nearly all pure metals and two on an antimony-covered face, it was 0.30 eV off (root mean square), and 0.19 eV too low on average. The difference between two contacts on one crystal was 0.22 eV off, which is worse than the 0.17 eV of predicting none, though the difference between two semiconductors under one metal did beat that. These compounds, the ordered alloys and interface energies are unchecked. So these values are this method's, and aren't known to be a real contact's.", "properties": {}}, "notes": ["with one cell, the barrier is that of the arrangement found, and another search could give a different one", "every interface is clean and at 0 K; the search lets the outer 3 to 4 Å of each crystal mix, which for a reactive metal can take up most or all of the contact, as that may be only 11 Å thick", "the search is short and can miss the lowest arrangement, and the barriers have no image lowering or band bending", "the k-mesh is shifted to leave out the zone's centre, so states at a band's very edge aren't sampled; a negative barrier means that the Fermi level lies in the band, and its size is rough", "VASP supplied the band edges' small steps from the k-mesh to the true extrema, and the spin–orbit shift"], "caution": "Some of these results are doubtful; see the notes after them.", "electron_barrier_eV": 0.7, "hole_barrier_eV": 1.55, "hse06_band_gap_eV": 2.26, "interface_energy_J_per_m2": 0.4, "interface_energy_with_no_reservoir_J_per_m2": 0.9, "values_are": "means over the cells", "cells_without_a_result": 0, "barrier_standard_error_eV": 0.14, "barrier_standard_error_is": "from the 0.14 eV by which such a contact's cells usually scatter", "chemical_potentials_against_the_elements_eV": {"Al": -0.75, "P": -0.75, "Ta": -0.18, "V": -0.09}, "cells": [{"contact_face": "(100)", "contact_strains_percent": [-2.5, -2.5], "area_angstrom2": 119.8, "formula": "Al63P73Ta34V67", "electron_barrier_eV": 0.7, "hole_barrier_eV": 1.55, "interface_energy_J_per_m2": 0.4, "depth_of_the_deepest_atom_whose_bonding_differs_from_the_bulks_angstrom": 4.1, "k_mesh": [2, 2, 1], "largest_force_eV_per_angstrom": 0.144, "relaxation_settled": true, "thickest_mixed_layer_angstrom": 1.3, "contact_atoms": 101, "contact_atoms_over_3.6_angstrom_from_the_semiconductors": 55, "structure_from_the_learned_potential": {"lattice_angstrom": [[7.738, 7.738, 0.0], [-7.738, 7.738, 0.0], [-2.259, -5.007, 34.807]], "species": ["Ta", "Ta", "Ta", "Ta", "Ta", "V", "V", "V", "V", "V", "V", "V", "V", "V", "V", "V", "Ta", "Ta", "Ta", "Ta", "P", "P", "P", "P", "P", "P", "V", "V", "P", "V", "P", "V", "V", "Al", "Al", "Al", "Al", "Al", "Al", "Al", "P", "P", "P", "P", "P", "P", "P", "P", "Al", "Al", "Al", "Al", "Al", "Al", "Al", "Al", "P", "P", "P", "P", "P", "P", "P", "P", "Al", "Al", "Al", "Al", "Al", "Al", "Al", "Al", "P", "P", "P", "P", "P", "P", "P", "P", "Al", "Al", "Al", "Al", "Al", "Al", "Al", "Al", "P", "P", "P", "P", "P", "P", "P", "P", "Al", "Al", "Al", "Al", "Al", "Al", "Al", "Al", "P", "P", "P", "P", "P", "P", "P", "P", "Al", "Al", "Al", "Al", "Al", "Al", "Al", "Al", "P", "P", "P", "P", "P", "P", "P", "P", "Al", "Al", "Al", "Al", "Al", "Al", "Al", "Al", "P", "P", "P", "P", "P", "P", "P", "P", "Al", "Al", "Al", "Al", "Al", "Al", "Al", "Al", "P", "P", "V", "P", "P", "P", "P", "P", "P", "P", "Ta", "Ta", "Ta", "Ta", "Ta", "V", "V", "V", "V", "V", "V", "V", "V", "V", "V", "Ta", "Ta", "Ta", "Ta", "Ta", "V", "V", "V", "V", "V", "V", "V", "V", "V", "V", "Ta", "Ta", "Ta", "Ta", "Ta", "V", "V", "V", "V", "V", "V", "V", "V", "V", "V", "Ta", "Ta", "Ta", "Ta", "Ta", "V", "V", "V", "V", "V", "V", "V", "V", "V", "V", "Ta", "Ta", "Ta", "Ta", "Ta", "V", "V", "V", "V", "V", "V", "V", "V", "V", "V"], "cartesian_positions_angstrom": [[0.753, 10.972, -13.32], [-5.477, 7.837, -13.175], [3.848, 4.774, -13.13], [5.386, 9.388, -13.064], [-0.834, 6.336, -13.002], [-1.936, 10.697, -12.409], [0.283, 1.917, -12.291], [-2.793, 8.258, -12.282], [7.328, 7.47, -12.242], [-1.084, 12.807, -12.219], [3.441, 11.292, -12.128], [-3.496, 5.826, -12.099], [2.604, 9.049, -11.898], [1.064, 4.375, -11.94], [1.896, 6.751, -11.902], [1.607, 13.332, -11.469], [-4.78, 10.151, -11.339], [-0.108, 8.79, -11.281], [4.716, 7.011, -11.279], [-1.632, 3.957, -11.05], [-4.519, 7.466, -10.831], [1.326, 11.01, -10.947], [3.106, 4.987, -10.701], [4.502, 9.62, -10.646], [-0.047, 6.176, -10.516], [-2.468, 9.659, -10.414], [-2.082, 7.263, -10.209], [-2.454, 12.057, -10.261], [-0.552, 13.976, -10.218], [-6.61, 8.052, -10.18], [0.466, 2.708, -10.142], [6.496, 8.759, -9.922], [3.271, 11.442, -9.682], [1.752, 5.847, -8.915], [-5.431, 5.89, -8.886], [1.573, 9.429, -9.028], [-5.388, 9.921, -8.684], [5.549, 6.105, -8.522], [-1.068, 9.499, -8.569], [-2.706, 5.424, -8.69], [-1.949, 11.594, -7.605], [-5.844, 7.826, -7.562], [1.926, 11.524, -7.59], [1.996, 7.686, -7.499], [-1.961, 3.58, -7.594], [-1.946, 7.56, -7.576], [5.856, 8.066, -7.487], [1.9, 4.021, -7.39], [-0.012, 0.012, -6.129], [-0.104, 3.868, -6.146], [-3.865, 3.831, -6.188], [-3.86, 7.743, -6.172], [3.887, 3.883, -6.123], [3.929, 7.771, -6.153], [0.018, 7.697, -6.168], [0.005, 11.617, -6.197], [0.0, 1.935, -4.788], [0.0, 5.804, -4.788], [-3.869, 5.804, -4.788], [-3.869, 9.673, -4.788], [3.869, 5.804, -4.788], [3.869, 9.673, -4.788], [0.0, 9.673, -4.788], [0.0, 13.542, -4.788], [1.935, 13.542, -3.42], [1.935, 1.935, -3.42], [5.804, 9.673, -3.42], [-1.935, 5.804, -3.42], [-1.935, 9.673, -3.42], [-1.935, 13.542, -3.42], [1.935, 5.804, -3.42], [1.935, 9.673, -3.42], [-5.804, 7.738, -2.052], [1.935, 3.869, -2.052], [-1.935, 3.869, -2.052], [-1.935, 7.738, -2.052], [-1.935, 11.608, -2.052], [5.804, 7.738, -2.052], [1.935, 7.738, -2.052], [1.935, 11.608, -2.052], [-3.869, 3.869, -0.684], [-3.869, 7.738, -0.684], [0.0, 0.0, -0.684], [0.0, 3.869, -0.684], [0.0, 7.738, -0.684], [0.0, 11.608, -0.684], [3.869, 3.869, -0.684], [3.869, 7.738, -0.684], [-3.869, 5.804, 0.684], [-3.869, 9.673, 0.684], [0.0, 1.935, 0.684], [0.0, 5.804, 0.684], [0.0, 9.673, 0.684], [0.0, 13.542, 0.684], [3.869, 5.804, 0.684], [3.869, 9.673, 0.684], [5.804, 9.673, 2.052], [-1.935, 5.804, 2.052], [-5.804, 5.804, 2.052], [1.935, 1.935, 2.052], [1.935, 5.804, 2.052], [1.935, 9.673, 2.052], [-1.935, 9.673, 2.052], [5.804, 5.804, 2.052], [-1.935, 3.869, 3.42], [-1.935, 7.738, 3.42], [-5.804, 7.738, 3.42], [1.935, 3.869, 3.42], [1.935, 7.738, 3.42], [1.935, 11.608, 3.42], [-1.935, 11.608, 3.42], [5.804, 7.738, 3.42], [0.0, 0.0, 4.788], [0.0, 3.869, 4.788], [-3.869, 3.869, 4.788], [-3.869, 7.738, 4.788], [3.869, 3.869, 4.788], [3.869, 7.738, 4.788], [0.0, 7.738, 4.788], [0.0, 11.608, 4.788], [-0.076, 1.934, 6.173], [0.023, 5.799, 6.163], [-3.898, 5.805, 6.187], [-3.839, 9.643, 6.143], [3.89, 5.814, 6.102], [3.805, 9.696, 6.195], [0.07, 9.674, 6.193], [0.022, 13.545, 6.176], [-5.82, 9.653, 7.418], [5.789, 5.8, 7.468], [2.004, 5.864, 7.486], [-1.88, 9.592, 7.492], [-1.931, 5.76, 7.515], [-2.027, 2.015, 7.573], [1.919, 13.522, 7.602], [1.944, 9.73, 7.691], [1.98, 3.853, 8.701], [-1.995, 11.561, 8.78], [5.689, 7.739, 8.829], [-1.7, 7.669, 8.88], [-5.801, 7.808, 8.931], [-2.12, 3.916, 9.014], [2.089, 7.728, 9.032], [1.863, 11.694, 9.166], [0.035, 4.254, 9.95], [-3.704, 7.331, 10.03], [-0.144, 15.312, 10.138], [-3.914, 11.398, 10.15], [-0.247, 11.723, 10.323], [0.258, 6.989, 10.3], [3.983, 7.441, 10.513], [-3.986, 4.51, 10.676], [-3.513, 9.379, 11.49], [-1.3, 13.603, 11.504], [-5.792, 8.6, 11.533], [0.324, 2.587, 11.58], [3.203, 5.179, 11.978], [-0.181, 10.078, 12.126], [-1.868, 4.855, 12.164], [-1.316, 6.971, 12.16], [4.706, 9.04, 12.22], [-6.329, 6.529, 12.261], [0.659, 5.174, 12.587], [-3.81, 6.679, 12.67], [2.312, 9.82, 12.727], [-2.357, 11.47, 12.723], [7.111, 8.165, 12.778], [2.718, 7.231, 13.253], [0.406, 7.971, 13.346], [4.962, 6.436, 13.355], [-3.487, 3.812, 13.402], [-1.944, 8.798, 13.404], [2.065, 12.389, 13.44], [-1.162, 3.087, 13.505], [-0.244, 13.232, 13.615], [-4.361, 9.49, 13.654], [1.322, 2.455, 13.665], [3.086, 4.476, 14.479], [-1.534, 5.926, 14.539], [-6.106, 7.492, 14.592], [0.016, 10.633, 14.588], [4.671, 8.99, 14.693], [1.176, 6.365, 15.277], [1.94, 8.639, 15.342], [-4.214, 5.518, 15.351], [-1.939, 12.575, 15.352], [0.4, 4.01, 15.375], [-2.701, 10.245, 15.366], [6.608, 7.076, 15.408], [-3.438, 7.894, 15.376], [2.742, 10.95, 15.403], [-0.348, 1.668, 15.438], [-2.289, 3.604, 16.278], [3.877, 6.717, 16.263], [-5.393, 9.85, 16.346], [0.815, 12.919, 16.297], [-0.747, 8.281, 16.202], [1.187, 10.192, 17.192], [-0.353, 5.558, 17.157], [5.844, 8.64, 17.265], [-3.47, 11.783, 17.181], [-4.997, 7.113, 17.191], [-1.15, 10.997, 17.184], [-2.678, 6.331, 17.141], [3.498, 9.416, 17.231], [1.947, 4.808, 17.187], [-7.33, 7.886, 17.243], [0.025, 2.855, 18.145], [-1.53, 13.7, 18.115], [-3.07, 9.062, 18.055], [3.124, 12.126, 18.069], [1.576, 7.488, 18.068], [0.409, 11.754, 18.985], [-1.119, 7.124, 18.916], [5.06, 10.19, 19.052], [3.502, 5.57, 19.032], [-5.795, 8.678, 19.033], [-0.364, 9.427, 18.956], [-1.906, 4.764, 18.958], [4.285, 7.878, 19.062], [2.72, 3.252, 19.036], [1.171, 14.084, 19.009], [2.35, 9.796, 19.906], [0.813, 5.169, 19.932], [6.978, 8.286, 20.024], [-2.312, 11.371, 19.865], [-3.848, 6.742, 19.802], [-1.903, 8.655, 20.719], [-3.449, 4.018, 20.745], [2.756, 7.101, 20.86], [1.162, 2.479, 20.923], [-0.394, 13.322, 20.814], [-4.231, 9.426, 20.798], [1.935, 12.526, 20.742], [0.452, 7.886, 20.744], [-1.126, 3.232, 20.899], [5.047, 6.354, 20.904]]}, "structure_relaxed_in_r2scan": {"lattice_angstrom": [[7.738, 7.738, 0.0], [-7.738, 7.738, 0.0], [-2.29, -5.037, 34.885]], "species": ["Ta", "Ta", "Ta", "Ta", "Ta", "V", "V", "V", "V", "V", "V", "V", "V", "V", "V", "V", "Ta", "Ta", "Ta", "Ta", "P", "P", "P", "P", "P", "P", "V", "V", "P", "V", "P", "V", "V", "Al", "Al", "Al", "Al", "Al", "Al", "Al", "P", "P", "P", "P", "P", "P", "P", "P", "Al", "Al", "Al", "Al", "Al", "Al", "Al", "Al", "P", "P", "P", "P", "P", "P", "P", "P", "Al", "Al", "Al", "Al", "Al", "Al", "Al", "Al", "P", "P", "P", "P", "P", "P", "P", "P", "Al", "Al", "Al", "Al", "Al", "Al", "Al", "Al", "P", "P", "P", "P", "P", "P", "P", "P", "Al", "Al", "Al", "Al", "Al", "Al", "Al", "Al", "P", "P", "P", "P", "P", "P", "P", "P", "Al", "Al", "Al", "Al", "Al", "Al", "Al", "Al", "P", "P", "P", "P", "P", "P", "P", "P", "Al", "Al", "Al", "Al", "Al", "Al", "Al", "Al", "P", "P", "P", "P", "P", "P", "P", "P", "Al", "Al", "Al", "Al", "Al", "Al", "Al", "Al", "P", "P", "V", "P", "P", "P", "P", "P", "P", "P", "Ta", "Ta", "Ta", "Ta", "Ta", "V", "V", "V", "V", "V", "V", "V", "V", "V", "V", "Ta", "Ta", "Ta", "Ta", "Ta", "V", "V", "V", "V", "V", "V", "V", "V", "V", "V", "Ta", "Ta", "Ta", "Ta", "Ta", "V", "V", "V", "V", "V", "V", "V", "V", "V", "V", "Ta", "Ta", "Ta", "Ta", "Ta", "V", "V", "V", "V", "V", "V", "V", "V", "V", "V", "Ta", "Ta", "Ta", "Ta", "Ta", "V", "V", "V", "V", "V", "V", "V", "V", "V", "V"], "cartesian_positions_angstrom": [[0.789, 10.985, -13.357], [-5.461, 7.881, -13.203], [3.881, 4.81, -13.157], [5.409, 9.403, -13.112], [-0.817, 6.348, -13.048], [-1.905, 10.718, -12.416], [0.312, 1.983, -12.315], [-2.76, 8.308, -12.338], [7.364, 7.492, -12.268], [-1.061, 12.831, -12.251], [3.457, 11.326, -12.166], [-3.489, 5.882, -12.145], [2.631, 9.054, -11.951], [1.088, 4.406, -11.996], [1.9, 6.773, -11.982], [1.618, 13.382, -11.535], [-4.768, 10.212, -11.384], [-0.08, 8.788, -11.309], [4.752, 7.036, -11.328], [-1.605, 3.986, -11.18], [-4.502, 7.503, -10.847], [1.302, 11.063, -10.973], [3.151, 5.068, -10.729], [4.523, 9.677, -10.688], [-0.048, 6.211, -10.564], [-2.454, 9.66, -10.425], [-2.121, 7.226, -10.254], [-2.449, 12.068, -10.286], [-0.528, 14.007, -10.223], [-6.606, 8.109, -10.272], [0.461, 2.749, -10.141], [6.51, 8.82, -9.962], [3.227, 11.473, -9.72], [1.737, 5.837, -8.944], [-5.357, 5.955, -8.951], [1.587, 9.435, -9.048], [-5.4, 9.906, -8.681], [5.697, 6.011, -8.446], [-1.061, 9.458, -8.592], [-2.607, 5.386, -8.66], [-1.938, 11.529, -7.572], [-5.846, 7.82, -7.57], [1.943, 11.489, -7.615], [1.99, 7.68, -7.531], [-1.966, 3.526, -7.533], [-1.929, 7.525, -7.555], [5.82, 8.057, -7.526], [1.912, 4.03, -7.394], [-0.034, 0.016, -6.151], [-0.101, 3.867, -6.146], [-3.859, 3.826, -6.179], [-3.857, 7.743, -6.18], [3.891, 3.887, -6.122], [3.914, 7.768, -6.161], [0.032, 7.69, -6.168], [0.028, 11.614, -6.2], [0.0, 1.935, -4.788], [0.0, 5.804, -4.788], [-3.869, 5.804, -4.788], [-3.869, 9.673, -4.788], [3.869, 5.804, -4.788], [3.869, 9.673, -4.788], [0.0, 9.673, -4.788], [0.0, 13.542, -4.788], [1.935, 13.542, -3.42], [1.935, 1.935, -3.42], [5.804, 9.673, -3.42], [-1.935, 5.804, -3.42], [-1.935, 9.673, -3.42], [-1.935, 13.542, -3.42], [1.935, 5.804, -3.42], [1.935, 9.673, -3.42], [-5.804, 7.738, -2.052], [1.935, 3.869, -2.052], [-1.935, 3.869, -2.052], [-1.935, 7.738, -2.052], [-1.935, 11.608, -2.052], [5.804, 7.738, -2.052], [1.935, 7.738, -2.052], [1.935, 11.608, -2.052], [-3.869, 3.869, -0.684], [-3.869, 7.738, -0.684], [0.0, 0.0, -0.684], [0.0, 3.869, -0.684], [0.0, 7.738, -0.684], [0.0, 11.608, -0.684], [3.869, 3.869, -0.684], [3.869, 7.738, -0.684], [-3.869, 5.804, 0.684], [-3.869, 9.673, 0.684], [0.0, 1.935, 0.684], [0.0, 5.804, 0.684], [0.0, 9.673, 0.684], [0.0, 13.542, 0.684], [3.869, 5.804, 0.684], [3.869, 9.673, 0.684], [5.804, 9.673, 2.052], [-1.935, 5.804, 2.052], [-5.804, 5.804, 2.052], [1.935, 1.935, 2.052], [1.935, 5.804, 2.052], [1.935, 9.673, 2.052], [-1.935, 9.673, 2.052], [5.804, 5.804, 2.052], [-1.935, 3.869, 3.42], [-1.935, 7.738, 3.42], [-5.804, 7.738, 3.42], [1.935, 3.869, 3.42], [1.935, 7.738, 3.42], [1.935, 11.608, 3.42], [-1.935, 11.608, 3.42], [5.804, 7.738, 3.42], [0.0, 0.0, 4.788], [0.0, 3.869, 4.788], [-3.869, 3.869, 4.788], [-3.869, 7.738, 4.788], [3.869, 3.869, 4.788], [3.869, 7.738, 4.788], [0.0, 7.738, 4.788], [0.0, 11.608, 4.788], [-0.065, 1.938, 6.159], [0.026, 5.799, 6.157], [-3.904, 5.808, 6.176], [-3.834, 9.648, 6.138], [3.892, 5.811, 6.103], [3.795, 9.696, 6.182], [0.074, 9.672, 6.2], [0.037, 13.54, 6.155], [-5.813, 9.653, 7.42], [5.814, 5.801, 7.45], [2.005, 5.857, 7.495], [-1.883, 9.599, 7.503], [-1.938, 5.764, 7.497], [-2.029, 2.041, 7.543], [1.915, 13.51, 7.606], [1.952, 9.698, 7.716], [1.942, 3.848, 8.709], [-2.02, 11.579, 8.788], [5.738, 7.764, 8.76], [-1.687, 7.66, 8.87], [-5.774, 7.8, 8.916], [-2.168, 3.938, 8.985], [2.147, 7.681, 9.064], [1.841, 11.684, 9.157], [-0.027, 4.241, 9.952], [-3.689, 7.322, 10.055], [-0.109, 15.478, 10.107], [-3.955, 11.427, 10.16], [-0.26, 11.756, 10.341], [0.272, 6.986, 10.306], [4.126, 7.235, 10.482], [-4.055, 4.428, 10.747], [-3.509, 9.418, 11.452], [-1.379, 13.693, 11.404], [-5.745, 8.634, 11.615], [0.241, 2.513, 11.52], [3.186, 5.138, 12.031], [-0.118, 10.176, 12.188], [-1.848, 4.828, 12.143], [-1.325, 6.986, 12.16], [4.587, 8.814, 12.202], [-6.337, 6.558, 12.271], [0.672, 5.178, 12.652], [-3.822, 6.696, 12.741], [2.342, 9.814, 12.782], [-2.361, 11.435, 12.774], [7.089, 8.139, 12.784], [2.734, 7.182, 13.33], [0.406, 7.997, 13.381], [4.975, 6.372, 13.392], [-3.479, 3.873, 13.443], [-1.917, 8.815, 13.443], [2.04, 12.438, 13.468], [-1.114, 3.126, 13.545], [-0.292, 13.23, 13.561], [-4.336, 9.462, 13.658], [1.276, 2.427, 13.629], [3.086, 4.448, 14.537], [-1.524, 5.942, 14.525], [-6.128, 7.491, 14.615], [0.041, 10.626, 14.649], [4.67, 9.0, 14.665], [1.18, 6.376, 15.289], [1.957, 8.638, 15.347], [-4.225, 5.519, 15.37], [-1.937, 12.574, 15.364], [0.407, 4.001, 15.372], [-2.697, 10.238, 15.381], [6.6, 7.052, 15.404], [-3.431, 7.903, 15.392], [2.756, 10.965, 15.411], [-0.35, 1.654, 15.428], [-2.284, 3.597, 16.275], [3.879, 6.721, 16.28], [-5.395, 9.833, 16.342], [0.813, 12.914, 16.307], [-0.741, 8.291, 16.238], [1.193, 10.202, 17.213], [-0.343, 5.561, 17.167], [5.839, 8.638, 17.258], [-3.473, 11.775, 17.208], [-4.995, 7.112, 17.211], [-1.15, 11.003, 17.212], [-2.672, 6.331, 17.158], [3.507, 9.407, 17.229], [1.942, 4.801, 17.199], [-7.329, 7.879, 17.248], [0.026, 2.85, 18.157], [-1.534, 13.694, 18.144], [-3.075, 9.06, 18.094], [3.134, 12.128, 18.104], [1.579, 7.491, 18.1], [0.406, 11.762, 19.03], [-1.115, 7.121, 18.961], [5.068, 10.18, 19.069], [3.499, 5.571, 19.063], [-5.794, 8.673, 19.072], [-0.355, 9.439, 19.004], [-1.897, 4.761, 18.986], [4.282, 7.88, 19.085], [2.72, 3.254, 19.066], [1.178, 14.082, 19.047], [2.353, 9.796, 19.955], [0.8, 5.159, 19.957], [6.984, 8.289, 20.06], [-2.31, 11.371, 19.928], [-3.833, 6.731, 19.869], [-1.901, 8.657, 20.778], [-3.434, 4.013, 20.8], [2.725, 7.092, 20.894], [1.155, 2.484, 20.963], [-0.399, 13.336, 20.864], [-4.228, 9.423, 20.846], [1.936, 12.531, 20.799], [0.45, 7.892, 20.806], [-1.122, 3.219, 20.932], [5.044, 6.352, 20.919]]}}], "notes_on_the_results": {"notes": ["in cell 1 the two interfaces together are rich in the semiconductor's anions, as the search could choose among a face's endings and add atoms; a real contact with fewer to draw on could have another barrier", "the search could add or remove atoms at the chemical potentials given, as if from a reservoir, and the interface energy includes what that gained; had the two crystals been their only source, with pure elements left over, the same cells would give 0.90 J/m², or less if those elements reacted in turn"]}, "run_times": ["structure search with the learned potential PET-MAD, 2 runs (237 to 238 atoms): 1,457 to 1,619 s each on 16 vCPUs (AMD EPYC).", "r²SCAN relaxation in our DFT code (237 atoms): 943 s on 16 vCPUs (AMD EPYC).", "r²SCAN single point in our DFT code (237 atoms): 1,266 s on 16 vCPUs (AMD EPYC)."]}